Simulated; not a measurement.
{"formula": "HfZr3Ge2C2", "space_group": "P3m1", "property": "orbital make-up of the electronic states", "method": {"name": "r²SCAN, with Löwdin's projections of the states", "program": "our DFT code", "known_error": "In our tests on 61 crystals, our DFT code and VASP agreed within 0.05 eV on a centre and 1 point on a share nine times in ten, but another choice of orbitals often changes a share by 10 to 60% of itself, and typically moves a centre by 0.1 eV, or by 0.3 for an early metal's d and 0.7 for a metal's p."}, "notes": ["Our DFT code projects the states on free atoms' orbitals, made orthogonal by Löwdin's method, and our own script averages over energy, so counts and shares are approximate.", "A shell's centre is the mean energy of the middle 80% of its filled states, over all its element's atoms, and its marks are the means around their 10% and 90% points. Its count includes its share of the bonds, so a formally empty shell has one too.", "Energies are from the Fermi level, and states are counted down to −17 eV. A shell may have gaps between its marks, so its centre is a mean and needn't be a level. Weight in a distant band can pull a mark far out, and the centre too.", "Densities of states are of both spins, and are converged to about 5%, except beside narrow peaks and in dips. Those at the Fermi level are averaged over about 0.1 eV, so beside a steep edge they take in its tail.", "The rest of the states lies in shells that aren't named, such as most elements' outer s, or in no orbital, as between the atoms. Most metals' empty p shells aren't projected on, so their neighbours' counts and shares take in part of that weight.", "These states are calculated without spin–orbit coupling, which would split Hf 5d."], "values": {"filled_shells": {"Hf 5d": {"electrons_per_atom": 2.9, "centre_eV": null, "lower_mark_eV": null, "upper_mark_eV": -0.8}, "Zr 4d": {"electrons_per_atom": 2.9, "centre_eV": null, "lower_mark_eV": null, "upper_mark_eV": -0.6}, "Ge 4s": {"electrons_per_atom": 1.5, "centre_eV": -8.67, "lower_mark_eV": -10.2, "upper_mark_eV": -5.4}, "Ge 4p": {"electrons_per_atom": 2.8, "centre_eV": -2.76, "lower_mark_eV": -5.8, "upper_mark_eV": -1.3}, "C 2p": {"electrons_per_atom": 3.3, "centre_eV": -3.42, "lower_mark_eV": -4.8, "upper_mark_eV": -2.3}}, "states_at_the_fermi_level_per_eV_per_atom": 0.38, "mean_states_per_eV_per_atom_in_ranges_from_the_fermi_level": {"−1.5 to 0 eV": 0.31, "−0.3 to 0 eV": 0.38, "0 to 0.3 eV": 0.35, "0 to 1.5 eV": 0.42}, "shares_at_the_fermi_level_percent": {"Zr 4d": 59, "Ge 4p": 17, "Hf 5d": 15, "C 2p": 3, "Ge 4s": 1, "the rest": 5}, "states_at_the_fermi_level_per_eV_per_atom_of_its_element": {"Hf 5d": 0.45, "Zr 4d": 0.6, "Ge 4s": 0.012, "Ge 4p": 0.26, "C 2p": 0.052}}, "structure": {"cell": {"a": 3.33, "c": 13.643}, "sites": [["Hf", "1a", 0, 0, 0], ["Zr", "1a", 0, 0, 0.3122], ["Zr", "1b", "1/3", "2/3", 0.4992], ["Zr", "1b", "1/3", "2/3", 0.8152], ["Ge", "1a", 0, 0, 0.6574], ["Ge", "1b", "1/3", "2/3", 0.1548], ["C", "1c", "2/3", "1/3", 0.4055], ["C", "1c", "2/3", "1/3", 0.9108]], "relaxed_in": "r²SCAN", "starting_structure": "a calculated one from the Open Quantum Materials Database"}, "ground_state": {"method": "r²SCAN", "program": "our DFT code", "energy_above_hull_meV_per_atom": 64, "magnetic_order": "none"}, "notes_on_the_results": {"notes": ["Part of Hf 5d lies far down, among the s bands, which pull its lower mark down to −9.0 eV, and can pull its centre too, which comes out at −3.31 eV, so neither is given as a value.", "Part of Zr 4d lies far down, among the s bands, which pull its lower mark down to −8.0 eV, and can pull its centre too, which comes out at −2.87 eV, so neither is given as a value.", "Within 1.5 eV of the Fermi level the density of states, per eV and atom and averaged over about 0.1 eV, is highest (0.48) at +1.05 eV. Within 1.5 eV of the Fermi level it is lowest (0.22) at −0.75 eV."]}, "run_times": {"this_property": ["Our DFT code, r²SCAN single point with density of states (8 atoms, 432 k-points, 2,645-point k-mesh for the density of states): 23 s on 16 vCPUs (AMD EPYC)."]}}